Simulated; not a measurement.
{"formula": "Sc2Ir", "space_group": "Pnma", "property": "electric field gradients and quadrupole couplings", "method": {"name": "r²SCAN", "program": "dft", "known_error": "These runs use's own PAW data, which differ from the ground state's."}, "notes": ["The gradients are for atoms at rest. Vzz is the tensor's principal value of largest size. A coupling is the size of eQVzz/h, for the isotope's tabulated quadrupole moment Q (Stone, IAEA, INDC(NDS)-0833, 2021). A site's number counts its element's sites in the structure's order.", "Spin–orbit coupling is left out, which can move the gradients at and beside Ir. In our tests it moved some heavy elements' by next to nothing, and Bi's in Bi₂Se₃ by over half."], "caution": "Some of these results are doubtful; see the notes after them.", "structure": {"cell": {"a": 6.796, "b": 4.197, "c": 8.39}, "sites": [["Sc", "4c", 0.0097, 0.25, 0.1629], ["Sc", "4c", 0.1454, 0.25, 0.5751], ["Ir", "4c", 0.2446, 0.25, 0.8987]], "relaxed_in": "r²SCAN", "starting_structure": "a calculated one from the Alexandria database"}, "values": {"sites": {"Sc1": {"Vzz_1e21_V_per_m2": -0.45, "asymmetry": 0.46, "isotope": "45Sc", "quadrupole_coupling_size_MHz": 2.39, "highest_NQR_line_MHz": 0.501}, "Sc2": {"Vzz_1e21_V_per_m2": -1.64, "asymmetry": 0.08, "isotope": "45Sc", "quadrupole_coupling_size_MHz": 8.71, "highest_NQR_line_MHz": 1.87}, "Ir": {"Vzz_1e21_V_per_m2": -16.2, "asymmetry": 0.14, "Vzz_axis": "at 60° to its shortest bond (to Sc)", "isotope": "191Ir", "quadrupole_coupling_size_MHz": 320, "highest_NQR_line_MHz": 160}}}, "ground_state": {"method": "r²SCAN", "program": "dft", "energy_above_hull_meV_per_atom": 25, "magnetic_order": "none"}, "notes_on_the_results": {"notes": ["Among the atoms of Ir, Vzz lies along 2 different directions.", "By Löwdin's projections in the DFT code, Ir's d orbitals hold 8.22 electrons, and dxy + dx²−y² − (dxz + dyz)/2 − dz² is 0.00, with z along the axis of Vzz. These counts move charge from anions to cations, so they compare only between sites with like neighbours, and to about 0.03 electron. A positive imbalance makes Vzz more positive, but uneven p orbitals, which aren't counted, often outweigh it.", "The gradient at Ir is less sure than the known error says.", "At Sc1 and Sc2, a coarser mesh of k-points may change the gradient by up to a quarter, or by 0.04 × 10²¹ V/m² where it is small."]}, "run_times": {"this_property": ["r²SCAN single point with electric field gradients (12 atoms, 770 k-points): 4.7 min on 4 vCPUs (Intel Xeon).", "r²SCAN single point with electric field gradients on a coarser k-mesh as a check (12 atoms, 360 k-points): 31 s on 4 vCPUs (Intel Xeon).", "r²SCAN single point (12 atoms, 360 k-points): 55 s on 4 vCPUs (Intel Xeon).", "Together these used 24 vCPU-minutes."]}}